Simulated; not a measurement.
{"formula": "Na5FeCl8", "space_group": "Cmmm", "property": "band gap", "method": {"name": "HSE06, without phonons or spin–orbit coupling", "program": "dft", "known_error": "In our tests on 44 magnetic insulators of 3d metals, HSE06 missed the measured gap, mostly an edge of absorption, by 0.7 eV on average, and was usually too wide."}, "notes": ["Whether the gap is direct is judged in the zone of the magnetic cell, which is twice as large as the crystal's primitive cell and folds its bands.", "Excitations within a partly filled d shell can absorb light far below this gap.", "The remaining notes are on the crystal's structure and ground state.", "r²SCAN+U+rVV10 can choose the wrong magnetic order, or give one to a crystal that really has none."], "values": {"band_gap_eV": 3.24, "gap_type": "direct", "least_direct_gap_eV": 3.24, "sizes_of_the_largest_moments_within_atomic_spheres_μB": {"Fe": 4.13, "Cl": 0.1}}, "structure": {"cell": {"a": 7.765, "b": 10.97, "c": 7.827}, "sites": [["Na", "2a", 0, 0, 0], ["Na", "8m", 0.25, 0.25, 0.2424], ["Fe", "2d", 0, 0, 0.5], ["Cl", "4i", 0, 0.2488, 0], ["Cl", "4j", 0, 0.2223, 0.5], ["Cl", "8o", 0.2197, 0, 0.2845]], "relaxed_in": "r²SCAN+U+rVV10 (U = 2.5 eV on Fe)", "starting_structure": "a calculated one, made by putting other elements into a structure from the Materials Project or the Crystallography Open Database and relaxing it with the learned potential PET-OMat"}, "ground_state": {"method": "r²SCAN+U+rVV10", "program": "dft", "energy_above_hull_meV_per_atom": 9, "band_gap_eV": 2.48, "magnetic_order": "antiferromagnetic"}, "run_times": {"this_property": ["HSE06 single point with band energies (28 atoms, 12 k-points, bands at 5 k-points, spin-polarised): 77 s on 32 vCPUs (Intel Xeon)."]}}